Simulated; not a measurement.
{"series": "Knocking Cl, kicked with any ligands of its own, off bare Si(100), with buckled dimers (p(2×2)), along the normal, after a modification (6 in the cell, or 5.1 per nm²)", "what_changes": "the modifier, and with it the site", "about": "These values are gathered from the members' own records, and the series may have further members that aren't given here. A pair of members is compared in the methods that have both. The methods disagree on it if two put it in opposite orders, each by more than any stated margin, and it's otherwise too close to tell if one is within that margin. Signs are counted likewise. A percentage is null where the mean size is within the margin. Agreement between methods doesn't show that they're right.", "quantities": [{"quantity": "the least kick that takes it off, in eV", "methods_and_checks": ["Molecular dynamics in r²SCAN in VASP, on few k-points, with each threshold found to within 3%. Where surfaces are compared, each has one site, chosen for its few bonds to the host, and beside a foreign atom if any is. It needn't be the easiest site. A group's atoms all get the same velocity, and the threshold for a recoil of just one of them could be quite different. A sample was searched again in other functionals. Three thresholds in r²SCAN were checked against electron-beam damage. A threshold's largest part is the energy to free an atom, which was checked by 24 elements' cohesive energies, without zero-point or spin–orbit terms. In r²SCAN those are a mean of 0.36 eV (6%) off, and the differences between elements 0.51 eV (25%), of which 94% have the right sign. The three thresholds meet the marks that were set beforehand, but those differences miss theirs, of 20%, so a comparison between elemental solids is rough."], "members": [{"member": "added Cl: Cl from atom 74, with 1 bond to Si", "r²SCAN": 5.1}, {"member": "added HCl: Cl from atom 80, with 1 bond to Si", "note": "Its own record lists doubts.", "r²SCAN": 5.1}]}, {"quantity": "the frozen removal energy, in eV", "methods_and_checks": ["In VASP, on few k-points. The energy to take the kicked atoms far away with every atom frozen, theirs and the slab's, as single points on the r²SCAN structure. The slab and the free atoms are each neutral, and each the lowest that a few starting spins led to. The other methods start from r²SCAN's electronic states, and only rVV10 has long-range dispersion. Nothing relaxes, so it's more than a desorption energy. It can't be measured."], "members": [{"member": "added Cl: Cl from atom 74, with 1 bond to Si", "r²SCAN": 4.07, "r²SCAN+rVV10": 4.18, "PBEsol": 4.33, "RPBE": 3.8, "HSE06": 4.07}, {"member": "added HCl: Cl from atom 80, with 1 bond to Si", "note": "Its own record lists doubts.", "r²SCAN": 4.19, "r²SCAN+rVV10": 4.3, "PBEsol": 4.47, "RPBE": 3.93, "HSE06": 4.2}], "agreement": {"margin": 0.1, "all methods": {"on_each_member's_sign": {"agree": 2, "disagree": 0}, "on_each_pair's_order": {"agree": 1, "disagree": 0}}, "r²SCAN+rVV10 against r²SCAN": {"on_each_member's_sign": {"agree": 2, "disagree": 0}, "on_each_pair's_order": {"agree": 1, "disagree": 0}, "mean_difference": 0.11, "mean_absolute_difference_as_percent_of_the_mean_size": 2.7, "mean_absolute_difference_in_changes_between_members_as_percent_of_their_mean_size": 0.0}, "PBEsol against r²SCAN": {"on_each_member's_sign": {"agree": 2, "disagree": 0}, "on_each_pair's_order": {"agree": 1, "disagree": 0}, "mean_difference": 0.27, "mean_absolute_difference_as_percent_of_the_mean_size": 6.5, "mean_absolute_difference_in_changes_between_members_as_percent_of_their_mean_size": 16.7}, "RPBE against r²SCAN": {"on_each_member's_sign": {"agree": 2, "disagree": 0}, "on_each_pair's_order": {"agree": 1, "disagree": 0}, "mean_difference": -0.265, "mean_absolute_difference_as_percent_of_the_mean_size": 6.4, "mean_absolute_difference_in_changes_between_members_as_percent_of_their_mean_size": 8.3}, "HSE06 against r²SCAN": {"on_each_member's_sign": {"agree": 2, "disagree": 0}, "on_each_pair's_order": {"agree": 1, "disagree": 0}, "mean_difference": 0.005, "mean_absolute_difference_as_percent_of_the_mean_size": 0.1, "mean_absolute_difference_in_changes_between_members_as_percent_of_their_mean_size": 8.3}}}]}